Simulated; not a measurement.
{"formula": "CuMnTe2", "space_group": "P-4m2", "property": "orbital make-up of the electronic states", "method": {"name": "r²SCAN+rVV10, with Löwdin's projections of the states", "program": "our DFT code", "known_error": "In our tests on 61 crystals, our DFT code and VASP agreed within 0.05 eV on a centre and 1 point on a share nine times in ten, but another choice of orbitals often changes a share by 10 to 60% of itself, and typically moves a centre by 0.1 eV, or by 0.3 for an early metal's d and 0.7 for a metal's p."}, "notes": ["Our DFT code projects the states on free atoms' orbitals, made orthogonal by Löwdin's method, and our own script averages over energy, so counts and shares are approximate.", "A shell's centre is the mean energy of the middle 80% of its filled states, over all its element's atoms, and its marks are the means around their 10% and 90% points. Its count includes its share of the bonds, so a formally empty shell has one too.", "Energies are from the Fermi level, and states are counted down to −12 eV, or −17 for Te 5s and Te 5p. A shell may have gaps between its marks, so its centre is a mean and needn't be a level. Weight in a distant band can pull a mark far out, and the centre too.", "Densities of states are of both spins, and are converged to about 5%, except beside narrow peaks and in dips. Those at the Fermi level are averaged over about 0.1 eV, so beside a steep edge they take in its tail.", "The rest of the states lies in shells that aren't named, such as most elements' outer s, or in no orbital, as between the atoms. Most metals' empty p shells aren't projected on, so their neighbours' counts and shares take in part of that weight.", "These states are calculated without spin–orbit coupling, which would split Te 5p.", "The remaining notes are on the crystal's structure and ground state.", "r²SCAN+rVV10 can give a metal moments that are too large, or that the real one lacks, and can choose the wrong order."], "caution": "The crystal's structure or ground state is in some doubt; see the notes after the results.", "values": {"filled_shells": {"Cu 3d": {"electrons_per_atom": 9.7, "centre_eV": -2.41, "lower_mark_eV": -3.5, "upper_mark_eV": -1.1}, "Mn 3d": {"electrons_per_atom": 5.4, "centre_eV": -3.26, "lower_mark_eV": -4.2, "upper_mark_eV": -1.5}, "Te 5s": {"electrons_per_atom": 1.8, "centre_eV": -11.16, "lower_mark_eV": -11.7, "upper_mark_eV": -8.7}, "Te 5p": {"electrons_per_atom": 4.8, "centre_eV": -2.71, "lower_mark_eV": -4.5, "upper_mark_eV": -0.6}}, "states_at_the_fermi_level_per_eV_per_atom": 0.38, "mean_states_per_eV_per_atom_in_ranges_from_the_fermi_level": {"−1.5 to 0 eV": 0.87, "−0.3 to 0 eV": 0.45, "0 to 0.3 eV": 0.35, "0 to 1.5 eV": 0.18}, "shares_at_the_fermi_level_percent": {"Te 5p": 66, "Cu 3d": 19, "Mn 3d": 9, "Te 5s": 1, "the rest": 6}, "states_at_the_fermi_level_per_eV_per_atom_of_its_element": {"Cu 3d": 0.29, "Mn 3d": 0.13, "Te 5s": 0.007, "Te 5p": 0.5}}, "structure": {"cell": {"a": 4.25, "c": 6.037}, "sites": [["Cu", "1a", 0, 0, 0], ["Mn", "1c", 0.5, 0.5, 0.5], ["Te", "2g", 0, 0.5, 0.2333]], "relaxed_in": "r²SCAN+rVV10", "starting_structure": "a calculated one from the Alexandria database"}, "ground_state": {"method": "r²SCAN+rVV10", "program": "our DFT code", "energy_above_hull_meV_per_atom": 71, "magnetic_order": "ferromagnetic"}, "notes_on_the_results": {"notes": ["Within 1.5 eV of the Fermi level the density of states, per eV and atom and averaged over about 0.1 eV, is highest (1.10) at −1.35 eV. Within 1.5 eV of the Fermi level it is lowest (0.039) at +1.30 eV.", "The remaining notes are on the crystal's structure and ground state.", "The Mn ions lie on a symmetry axis and, by a rough count from the net moment, may have their d level partly filled, and no run started from a Jahn–Teller distortion that alternates from ion to ion. So r²SCAN+rVV10 could have missed a gap that needs such a distortion, or an order of the orbitals or charges."]}, "run_times": {"this_property": ["Our DFT code, r²SCAN+rVV10 single point with density of states (4 atoms, 486 k-points, 2,816-point k-mesh for the density of states, spin-polarised): 35 s on 16 vCPUs (AMD EPYC)."]}}